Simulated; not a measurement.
{"formula": "CsAs4F13", "space_group": "I-4", "property": "spin–orbit splittings at the band edges", "method": {"name": "r²SCAN with spin–orbit coupling", "program": "dft", "known_error": "In our tests on 11 semiconductors with no atom heavier than tellurium, r²SCAN's split-off energies were typically 5% under the measured ones (in Carrier and Wei, arXiv:cond-mat/0403409), while its gaps are usually too narrow, and its spin splittings have had only one test against measurement (Sakano et al., arXiv:1205.3005)."}, "notes": ["The bands, and so the gap, were made self-consistent with spin–orbit coupling, with no atom moved.", "Coordinates of k are in the reciprocal axes of the conventional cell.", "The remaining notes are on the crystal's structure and ground state.", "The gap of a halide in r²SCAN is typically 25 to 35% too narrow, by our tests."], "structure": {"cell": {"a": 9.503, "c": 6.759}, "sites": [["Cs", "2a", 0, 0, 0], ["As", "8g", 0.0137, 0.3055, 0.4844], ["F", "2c", 0, 0.5, 0.25], ["F", "8g", 0.0764, 0.1658, 0.6367], ["F", "8g", 0.0835, 0.6463, 0.9237], ["F", "8g", 0.1141, 0.2409, 0.2885]], "relaxed_in": "r²SCAN", "starting_structure": "a measured one from the Crystallography Open Database"}, "values": {"r²SCAN_gap_without_the_coupling_eV": 5.84, "r²SCAN_gap_with_the_coupling_eV": 5.83, "valence_top_at": "Γ", "conduction_bottom_at": "near k = (1, 0, 0.08)", "valence_spin_splitting_meV": 0, "valence_spin_splitting_coefficient_α_eV_Å": "under 0.05", "conduction_spin_splitting_meV": 0, "conduction_spin_splitting_coefficient_α_eV_Å": "under 0.05"}, "ground_state": {"method": "r²SCAN", "program": "dft", "energy_above_hull_meV_per_atom": 0, "magnetic_order": "none"}, "notes_on_the_results": {"notes": ["Without the coupling, neither edge is a threefold level that lies clear of the other bands, so no split-off energy is given.", "Spins at the valence edge: the band's two branches lie within 1 meV of each other. Near Γ they have no splitting that is linear in k, or one with a coefficient under 0.05 eV Å. The fit gives about 0.025, which is too small to be resolved here.", "Spins at the conduction edge: the band's two branches lie within 1 meV of each other. Near the zone-boundary point k = (1, 0, 0) they have no splitting that is linear in k, or one with a coefficient under 0.05 eV Å. The fit gives about 0.047, which is too small to be resolved here."]}, "run_times": {"this_property": ["r²SCAN+SOC single point with band energies (18 atoms, 32 k-points, with a search for the band edges over many further k-points): 45 s on 16 vCPUs (AMD EPYC)."]}}